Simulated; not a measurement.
{"formula": "Ca2N", "space_group": "R-3m", "property": "electron–phonon coupling and superconductivity", "method": {"name": "Harmonic phonons and their coupling to the electrons by linear response in r²SCAN, without spin–orbit coupling, and then the isotropic Eliashberg equations, with an assumed μ* of 0.13, the conventional value (arXiv:cond-mat/9604124), which we take at the phonons' root mean square energy", "program": "dft", "known_error": "In our tests on 39 superconductors it gave 0.3 to 5.5 times the measured transition temperature, and typically 1.3 times, on 20 its λ was typically 1.5 times the value inferred from experiment, and a few metals that hardly superconduct, or don't, got transitions of up to 12 K."}, "notes": ["The mesh of phonons stands for a supercell 14 Å wide. The electrons' smearing of 0.4 eV, with which the phonons were calculated, can hide a weak charge-density wave. For the sums over the Fermi surface, the phonons and their coupling were interpolated onto a much denser mesh.", "A transition temperature of zero means that none was found down to 0.1 K."], "structure": {"cell": {"a": 3.58, "c": 19.207}, "sites": [["Ca", "6c", 0, 0, 0.2685], ["N", "3a", 0, 0, 0]], "relaxed_in": "r²SCAN+rVV10", "starting_structure": "a measured one from the Crystallography Open Database"}, "values": {"electron_phonon_coupling_lambda": 0.1, "lambda_by_the_element_that_moves": {"Ca": 0.06, "N": 0.04}, "three_lowest_branches_share_of_lambda_percent": 35, "most_strongly_coupled_share_of_the_zone_that_gives_half_of_lambda_percent": 40, "superconducting_temperature_K": 0.0, "superconducting_temperature_at_other_mu_star_K": {"0.10": 0, "0.16": 0}, "superconducting_temperature_anisotropic_K": 0.0, "sommerfeld_coefficient_with_phonon_enhancement_mJ_per_K2_per_mol_of_formula_units": 2.0, "states_of_both_spins_at_fermi_level_per_eV_per_atom": 0.26, "plasma_energy_eV": 2.8, "root_mean_square_fermi_speed_1e6_m_per_s": 0.53, "coupling_weighted_logarithmic_mean_phonon_energy_meV": 28, "coupling_weighted_root_mean_square_phonon_energy_meV": 34, "lambda_times_mean_square_phonon_energy_meV2": 110, "phonon_energy_below_which_half_of_lambda_lies_meV": 30, "highest_phonon_energy_meV": 59}, "measured": ["Measured: plasma energy 2.78 eV (Drude-Lorentz fit to reflectivity)."], "ground_state": {"method": "r²SCAN+rVV10", "program": "dft", "energy_above_hull_meV_per_atom": 0, "magnetic_order": "none"}, "notes_on_the_results": {"notes": ["The values aren't for the structure given, but for the one to which it relaxes again in r²SCAN without dispersion forces, where its volume is 1.2% larger.", "With an eighth of the points on the mesh for the Fermi surface, λ comes out within 1%. The full mesh's density of states is within 3% of the converged one. There were 2 runs, in which the phonons' mesh, the k-points and the Fermi surface's mesh stood for supercells of the following widths. At 12, 37 and 98 Å, some phonons came out imaginary between the calculated wavevectors. The run at 14, 43 and 115 Å gave this result. Since another run had very soft or imaginary phonons, the crystal may be nearly unstable, and the result is rougher than usual."]}, "run_times": {"this_property": ["r²SCAN single point (3 atoms, 196 k-points): 6 s on 4 vCPUs (AMD EPYC).", "r²SCAN relaxation (3 atoms, 578 k-points, 5 steps): 8 s on 4 vCPUs (AMD EPYC).", "r²SCAN relaxation (3 atoms, 3,200 k-points, 2 steps): 7 s on 16 vCPUs (AMD EPYC).", "r²SCAN DFPT electron–phonon coupling with its ground state, Boltzmann resistivity and Eliashberg equations, stopped early after an imaginary phonon (3 atoms, 675 k-points, 25-point q-mesh): 9.7 min on 16 vCPUs (AMD EPYC).", "r²SCAN DFPT electron–phonon coupling with its ground state, Boltzmann resistivity and Eliashberg equations (3 atoms, 864 k-points, 32-point q-mesh, 16,384-point fine k- and q-mesh): 16 min on 16 vCPUs (AMD EPYC).", "Together these used 6.9 vCPU-hours."]}}